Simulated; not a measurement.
{"formula": "CsTl6Bi2", "space_group": "P4/mmm", "property": "electric field gradients and quadrupole couplings", "method": {"name": "r²SCAN+rVV10", "program": "dft", "known_error": "In our tests on 74 crystals, 83 quadrupole couplings of various elements lay typically 10% from the measured ones, and within 25% four times in five, though small ones can be far off."}, "notes": ["The gradients are for atoms at rest. Vzz is the tensor's principal value of largest size. A coupling is the size of eQVzz/h, for the isotope's tabulated quadrupole moment Q (Stone, IAEA, INDC(NDS)-0833, 2021, and for Bi arXiv:2503.19488). A site's number counts its element's sites in the structure's order. The gradients are calculated with harder PAW data than usual, which can change the gradients at elements other than Bi by about a tenth.", "Spin–orbit coupling is left out, which can move the gradients at and beside Tl and Bi. In our tests it moved some heavy elements' by next to nothing, and Bi's in Bi₂Se₃ by over half."], "caution": "The crystal's structure or ground state is in some doubt; see the notes after the results.", "values": {"sites": {"Cs": {"Vzz_1e21_V_per_m2": 3.74, "asymmetry": 0.0, "isotope": "133Cs", "quadrupole_coupling_size_MHz": 0.311, "highest_NQR_line_MHz": 0.067}, "Tl1": {"Vzz_1e21_V_per_m2": -8.01, "asymmetry": 0.0}, "Tl2": {"Vzz_1e21_V_per_m2": 10.2, "asymmetry": 0.0}, "Tl3": {"Vzz_1e21_V_per_m2": 16.4, "asymmetry": 0.27}, "Bi": {"Vzz_1e21_V_per_m2": 42.4, "asymmetry": 0.0, "Vzz_axis": "along c (towards a neighbouring Bi)", "isotope": "209Bi", "quadrupole_coupling_size_MHz": 433, "highest_NQR_line_MHz": 72.2}}}, "structure": {"cell": {"a": 5.302, "c": 11.042}, "sites": [["Cs", "1a", 0, 0, 0], ["Tl", "1b", 0, 0, 0.5], ["Tl", "1d", 0.5, 0.5, 0.5], ["Tl", "4i", 0, 0.5, 0.3114], ["Bi", "2h", 0.5, 0.5, 0.1404]], "relaxed_in": "r²SCAN+rVV10", "starting_structure": "a calculated one from the Alexandria database"}, "ground_state": {"method": "r²SCAN+rVV10", "program": "dft", "energy_above_hull_meV_per_atom": 35, "magnetic_order": "none"}, "notes_on_the_results": {"notes": ["By Löwdin's projections, Bi's p orbital along the axis of Vzz holds 0.94 electrons, and the two across it 1.14 each on average. These counts move charge from anions to cations, so they compare only between sites with like neighbours, and to about 0.03 electron. In our tests an imbalance of under 0.2 electron followed the gradient poorly.", "At Cs, Tl1, Tl2 and Tl3, a coarser mesh of k-points may change the gradient by up to a quarter, or by 0.04 × 10²¹ V/m² where it is small.", "The remaining notes are on the crystal's structure and ground state.", "Spin–orbit coupling takes the ground state's density of states at the Fermi level from 0.53 to 0.36 per eV per atom. So large a change may come from a sharp peak, and is then unreliable."]}, "run_times": {"this_property": ["r²SCAN+rVV10 single point with electric field gradients, 2 runs (9 atoms, 800 eV cutoff): 28 s (576 k-points) and 30 s (1,210 k-points) on 16 vCPUs (AMD EPYC).", "r²SCAN+rVV10 single point (9 atoms, 294 k-points): 18 s on 4 vCPUs (AMD EPYC).", "Together these used 17 vCPU-minutes."]}}